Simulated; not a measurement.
{"formula": "Ti2CoAs", "space_group": "P2_1/m", "property": "magnetic ground state among collinear orders", "method": {"name": "r²SCAN", "program": "dft", "known_error": "On metals of V to Ni other than oxides and halides in our tests, it told rightly whether a magnet has a net moment or is an antiferromagnet in 82 of 96, made strong magnets' net moments 14% too large on average, and gave moments to 13 of 22 that have no magnetic order. Its competing phases and elements may have used any of our builds. Put on one zero, their energies agreed within 0.13 meV per atom in nine of ten, but about one magnetic run in fifty ended in another state."}, "notes": ["The moments are spins alone, and a site's is that within a sphere whose radius is about 0.4 of its atom's shortest bond.", "A label such as Ti2 counts that element's sites, in the structure's order.", "r²SCAN puts the magnetic metals Cr, Fe and Co too low in energy beside many of their compounds, so one that has been made can seem unstable, most of all where that element is among its competing phases.", "Plain r²SCAN's moments in the antiferromagnetic metals that we tested were about right where the measured ones are large, but 1 to 2 μB too high where those are about 2 μB or less. Plain r²SCAN also gives moments, small or large, to many metals that have no magnetic order."], "caution": "Some of these results are doubtful; see the notes after them.", "structure": {"cell": {"a": 5.013, "b": 3.542, "c": 7.044, "beta": 109.05}, "sites": [["Ti", "2e", 0.1866, 0.25, 0.4112], ["Ti", "2e", 0.7445, 0.25, 0.9414], ["Co", "2e", 0.1206, 0.25, 0.7923], ["As", "2e", 0.6216, 0.25, 0.2905]], "relaxed_in": "r²SCAN", "starting_structure": "a calculated one from the Alexandria database"}, "values": {"magnetic_order": "antiferromagnetic", "kind_of_order_is_decided_in_this_method": false, "net_moment_μB_per_formula_unit": 0.0, "site_moments_μB": {"Ti2": [0.05, -0.05], "Co": [0.39, -0.39]}, "list_of_orders": [{"order": "the ground state's order (spins opposed in all of the Co–Co pairs at 3.54 Å and none at 7.04 Å)", "energy_meV_per_magnetic_atom": -0.7}, {"order": "no moments", "energy_meV_per_magnetic_atom": 0}]}, "ground_state": {"method": "r²SCAN", "program": "dft", "energy_above_hull_meV_per_atom": 113}, "notes_on_the_results": {"notes": ["By their coarse meshes of k-points, the list's energies can be several meV off.", "The magnetic order is undecided, since the lowest states are too close to rank with confidence. The values are for one of them. Spins are opposed in all of the Co–Co pairs at 3.54 Å and in half at 3.93 Å. The spins form (1 1 −2) layers 1.0 to 1.4 Å apart, two up and two down. DFT often gives a metal weak moments that the real one lacks, so this one's may not be real.", "This is the lowest state found from 14 collinear starts. The list's distances and energies, per Co, are from rougher runs with fewer k-points, on the structure relaxed from parallel spins. With the full k-points, and relaxed only where that promised a gain, this state lies 0.7 meV per Co below the state without moments. Relaxing this order promised next to no gain, so its structure is the one to which the parallel start relaxed."]}}